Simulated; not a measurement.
{"formula": "Li4Al3Ge3O12I", "space_group": "P-43n", "property": "lattice thermal conductivity", "of": {"temperature_K": 600}, "method": {"name": "the phonons' Boltzmann equation with three-phonon, four-phonon and isotope scattering, and wave-like tunnelling between branches, on forces from r²SCAN", "program": "The DFT code, phono3py 4.13 and FourPhonon 1.3, with our own scripts for the force constants", "known_error": "In our test of r²SCAN near 300 K on 44 crystals that are bonded in three dimensions, it lay typically 13% above single crystals' measured values and 50% above polycrystals', and one in ten was off by a factor of 2."}, "notes": ["The crystal is taken as perfectly ordered, and any mixing of its elements on one kind of site, as in a solid solution, would usually lower the conductivity, and greatly if their masses differ widely.", "The conductivity is a mean over directions, for the perfect lattice as it is at 0 K, whether or not that survives to this temperature.", "The force constants were fitted to the forces in 32 randomly displaced supercells, with Born charges found by perturbation theory with r²SCAN.", "The strongest bonds set the cubic forces' share, which says little of a loosely held atom.", "The carriers' medians are weighted by the heat that each mode carries, and that of the free path needn't be the product of the other two. These medians follow whichever modes still carry the heat, so more scattering can raise them.", "Branches are counted from the lowest at each wavevector.", "The phonons' mesh has 125 wavevectors, and a listed mode's share of the heat is that of all its equivalent wavevectors together. The modes nearest Γ also stand for the longer waves that the mesh misses, so their shares, and those of the lowest frequencies, depend on the mesh.", "Tunnelling between branches is in the conductivity, and is left out of the shares of the heat and of the medians.", "Wavevectors q are in the reciprocal axes of the conventional cell.", "The values leave out spin–orbit coupling.", "The remaining notes are on the crystal's structure and ground state.", "The gap in r²SCAN is typically 20 to 30% too narrow, by our tests.", "With spin–orbit coupling a gap in r²SCAN is usually too narrow, so it needn't be nearer the real one than the gap without."], "caution": "The crystal's structure or ground state is in some doubt; see the notes after the results.", "structure": {"cell": {"a": 8.725}, "sites": [["Li", "8e", 0.1897, 0.1897, 0.1897], ["Al", "6c", 0.25, 0.5, 0], ["Ge", "6d", 0.25, 0, 0.5], ["O", "24i", 0.0926, 0.3602, 0.6404], ["I", "2a", 0, 0, 0]], "relaxed_in": "r²SCAN", "starting_structure": "a calculated one from the Materials Project"}, "values": {"conductivity_W_per_m_K": 3.2, "isotopically_pure_conductivity_W_per_m_K": 3.2, "conductivity_in_100_nm_grains_W_per_m_K": 2.2, "frequency_below_which_heat_is_carried_in_100_nm_grains_cm-1": {"50%": 72, "90%": 162}, "percent_of_heat_by_the_lowest_three_branches_in_100_nm_grains": 44, "lattice_thermal_diffusivity_mm2_per_s": 1.2, "isochoric_heat_capacity_MJ_per_m3_K": 2.57, "heat_carriers": {"median_free_path_nm": 45, "median_speed_km_per_s": 2.6, "median_lifetime_ps": 12, "percent_of_heat_capacity_that_carries_half_the_heat": 0.37}, "frequency_below_which_heat_is_carried_cm-1": {"50%": 36, "90%": 122}, "percent_of_heat_by_frequency_cm-1": {"0 to 40": 54, "40 to 60": 9, "60 to 80": 8, "80 to 100": 12, "100 to 120": 5, "120 to 140": 4, "140 to 160": 1, "160 to 180": 1, "180 to 200": 1, "over 200": 5}, "percent_of_heat_by_branch": {"1": 30, "2": 27, "3": 6, "4": 1, "5": 0, "6": 0, "7 to 138": 37}, "modes_that_carry_the_most_heat": [{"branch": 1, "at": "q = (1/5, 0, 0)", "equivalent_wavevectors": 6, "frequency_cm-1": 26, "speed_km_per_s": 3.2, "lifetime_ps": 64, "percent_of_heat": 14.4}, {"branch": 2, "at": "q = (1/5, 0, 0)", "equivalent_wavevectors": 6, "frequency_cm-1": 26, "speed_km_per_s": 3.2, "lifetime_ps": 64, "percent_of_heat": 14.4}, {"branch": 1, "at": "q = (1/5, 1/5, 0)", "equivalent_wavevectors": 12, "frequency_cm-1": 27, "speed_km_per_s": 2.4, "lifetime_ps": 38, "percent_of_heat": 8.1}, {"branch": 2, "at": "q = (1/5, 1/5, 0)", "equivalent_wavevectors": 12, "frequency_cm-1": 35, "speed_km_per_s": 2.6, "lifetime_ps": 22, "percent_of_heat": 5.8}, {"branch": 3, "at": "q = (1/5, 0, 0)", "equivalent_wavevectors": 6, "frequency_cm-1": 38, "speed_km_per_s": 4.7, "lifetime_ps": 11, "percent_of_heat": 5.3}, {"branch": 2, "at": "q = (1/5, 1/5, 1/5)", "equivalent_wavevectors": 8, "frequency_cm-1": 36, "speed_km_per_s": 2.4, "lifetime_ps": 24, "percent_of_heat": 3.1}, {"branch": 1, "at": "q = (1/5, 1/5, 1/5)", "equivalent_wavevectors": 8, "frequency_cm-1": 36, "speed_km_per_s": 2.4, "lifetime_ps": 24, "percent_of_heat": 3.1}, {"branch": 11, "at": "q = (2/5, 1/5, 0)", "equivalent_wavevectors": 24, "frequency_cm-1": 95, "speed_km_per_s": 4.1, "lifetime_ps": 2.9, "percent_of_heat": 2.8}], "heat_capacity_weighted_anharmonic_linewidth_percent_of_frequency": 3.3, "cubic_forces_at_classical_thermal_displacements_percent_of_harmonic": 22, "four_phonon_percent_of_heat_carrying_phonons_scattering": 13, "tunnelling_percent_of_conductivity": 21}, "ground_state": {"method": "r²SCAN", "program": "dft", "energy_above_hull_meV_per_atom": 0, "magnetic_order": "none"}, "notes_on_the_results": {"notes": ["The conductivity would be 13% higher without four-phonon scattering, and unchanged in the relaxation-time approximation.", "Our own correction for the longest sound waves, which phono3py's mesh samples poorly, gives 17% of the conductivity.", "The grains' walls are taken to scatter every phonon. The conductivity in grains includes 0.65 W/(m K) of tunnelling, which was calculated again with the walls' scattering added to the modes' widths.", "Tunnelling isn't calculated again for the mean values without four-phonon scattering and with one isotope of each element, but is held at 0.66 W/(m K).", "By the fitted force constants, the lowest optical mode at Γ is 54 cm⁻¹, with 97% of its kinetic energy on I; and the lowest mode of the waves that double the cell, at M, is 49 cm⁻¹, with 84% of its kinetic energy on I. A mode can be low because its atoms are heavy, so these shares needn't show which atom is held most loosely.", "A separate calculation of its harmonic spectrum, by frozen waves, found no imaginary mode at its own wavevectors.", "The remaining notes are on the crystal's structure and ground state.", "The competing phase LiI in space group P6_3mc has its ions in tetrahedra, and isn't the usual form, which is rock salt.", "The ground state's band edges weren't searched for again with spin–orbit coupling, so its gap with that may be too wide."]}, "run_times": {"this_property": ["Drawing of randomly displaced supercells: 4 s on 4 vCPUs (AMD EPYC).", "r²SCAN single point, 36 runs: from 10 s (138 atoms, 1 k-point) to 45 s (230 atoms, 4 k-points) on 16 vCPUs (AMD EPYC), summing to 12 min.", "r²SCAN DFPT permittivity and Born charges with their ground state (46 atoms, 3×3×3 k-mesh, further k-points of its own for the field's response): 27 s on 16 vCPUs (AMD EPYC).", "phono3py and FourPhonon, phonon Boltzmann transport with three-phonon scattering and randomly sampled four-phonon processes, after a fit of force constants to given forces (46 atoms, 125 three-phonon q-points): 4.2 min on 16 vCPUs (AMD EPYC).", "Together these used 4.4 vCPU-hours."]}}